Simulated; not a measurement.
{"formula": "Cs2AgSc3F12", "space_group": "R-3m", "property": "spin–orbit splittings at the band edges", "method": {"name": "r²SCAN with spin–orbit coupling", "program": "dft", "known_error": "In our tests on 11 semiconductors with no atom heavier than tellurium, r²SCAN's split-off energies were typically 5% under the measured ones (in Carrier and Wei, arXiv:cond-mat/0403409), while its gaps are usually too narrow, and its spin splittings have had only one test against measurement (Sakano et al., arXiv:1205.3005)."}, "notes": ["The bands, and so the gap, were made self-consistent with spin–orbit coupling, with no atom moved.", "The crystal has an inversion, which with time reversal keeps every level twofold, so no band's spins are split.", "Coordinates of k are in the reciprocal axes of the conventional cell.", "The remaining notes are on the crystal's structure and ground state.", "r²SCAN puts Cu's and Ag's filled d levels too high, so such a compound's gap is typically 1 to 2 eV too narrow, and can close."], "values": {"r²SCAN_gap_without_the_coupling_eV": 4.05, "r²SCAN_gap_with_the_coupling_eV": 3.93, "valence_top_at": "zone-boundary point k = (0, 0, 1.5)", "conduction_bottom_at": "Γ", "valence_spin_splitting_meV": 0, "valence_spin_splitting_coefficient_α_eV_Å": 0, "conduction_spin_splitting_meV": 0, "conduction_spin_splitting_coefficient_α_eV_Å": 0}, "structure": {"cell": {"a": 7.796, "c": 18.444}, "sites": [["Cs", "6c", 0, 0, 0.3786], ["Ag", "3a", 0, 0, 0], ["Sc", "9d", 0.5, 0, 0.5], ["F", "18h", 0.1264, 0.8736, 0.1676], ["F", "18h", 0.1651, 0.8349, 0.9401]], "relaxed_in": "r²SCAN", "starting_structure": "a calculated one from the Alexandria database"}, "ground_state": {"method": "r²SCAN", "program": "dft", "energy_above_hull_meV_per_atom": 24, "magnetic_order": "none"}, "notes_on_the_results": {"notes": ["Without the coupling, neither edge is a threefold level that lies clear of the other bands, so no split-off energy is given."]}, "run_times": {"this_property": ["r²SCAN+SOC single point with band energies (18 atoms, 3×3×3 k-mesh, with a search for the band edges over many further k-points): 29 s on 16 vCPUs (Intel Xeon)."]}}